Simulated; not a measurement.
{"formula": "LiCdScBr6", "space_group": "P-31c", "property": "relaxed structure and formation energy", "method": {"name": "r²SCAN+rVV10", "program": "dft"}, "notes": ["A learned potential took the relaxation's first steps, and DFT finished it. No distortion of lower symmetry was looked for, except any that an order of spins or orbitals brings, so the crystal may be unstable against one.", "The hull is built from a list of measured and predicted phases of these elements, in the same method. Most of those were relaxed by a learned potential and then loosely by DFT, which in a few left the potential's cell as it was.", "In our tests the cohesive energies of 22 transition metals missed by 0.4 eV per atom on average, and a compound carries its elements' errors in proportion.", "The formation energy is relative to bcc Li, hcp Cd, hcp Sc (ferromagnetic in r²SCAN+rVV10, unlike the real metal; the moments lower that metal by about 40 meV per Sc atom) and solid Br₂.", "Our list of phases has no other structure of this formula, so none was compared.", "The gap of a halide in r²SCAN+rVV10 is typically 25 to 35% too narrow, by our tests."], "structure": {"cell": {"a": 6.757, "c": 12.344}, "sites": [["Li", "2b", 0, 0, 0], ["Cd", "2c", "1/3", "2/3", 0.25], ["Sc", "2d", "2/3", "1/3", 0.25], ["Br", "12i", 0.0133, 0.348, 0.6251]], "relaxed_in": "r²SCAN+rVV10", "before_relaxation": {"source": "a calculated one from the Alexandria database", "space_group": "P-31c", "cell": {"a": 6.889, "c": 12.64}, "sites": [["Li", "2b", 0, 0, 0], ["Cd", "2c", "1/3", "2/3", 0.25], ["Sc", "2d", "2/3", "1/3", 0.25], ["Br", "12i", 0.0154, 0.352, 0.6272]]}}, "values": {"formation_energy_eV_per_atom": -1.572, "energy_above_hull_meV_per_atom": 32, "cohesive_energy_eV_per_atom": 3.36, "band_gap_eV": 3.23, "gap_is_direct": true, "least_direct_gap_eV": 3.23, "density_g_per_cm3": 4.38, "volume_Å3_per_atom": 27.12, "magnetic_order": "none", "dimensions_of_bonding": 3, "is_polar": false, "nearest_neighbours_Å": {"Sc–Br": 2.65, "Cd–Br": 2.76, "Li–Br": 2.78}, "neighbours": {"Li": "6 Br at 2.78 Å [LiBr₆ octahedron]", "Cd": "6 Br at 2.76 Å [CdBr₆ octahedron, angles 86 to 92°]", "Sc": "6 Br at 2.65 Å [ScBr₆ octahedron]", "Br": "1 Sc at 2.65 Å, 1 Cd at 2.76 Å and 1 Li at 2.78 Å"}, "shortest_distances_of_other_pairs_Å": {"Cd–Sc": 3.9}, "lowest_mixture_of_other_formulas": [{"formula": "ScBr3", "space_group": "R-3", "share_of_atoms": 0.444, "formation_energy_eV_per_atom": -1.954, "structure_is_by_analogy": true}, {"formula": "CdBr2", "space_group": "P6_3mc", "share_of_atoms": 0.333, "formation_energy_eV_per_atom": -1.048, "structure_is_from": "the Materials Project"}, {"formula": "LiBr", "space_group": "Fm-3m", "share_of_atoms": 0.222, "formation_energy_eV_per_atom": -1.736, "structure_is_from": "the Materials Project"}], "energy_above_that_mixture_meV_per_atom": 32}, "notes_on_the_results": {"notes": ["Through its 6 Br, Li shares corners with 6 Cd and 6 Sc. Through its 6 Br, Cd shares edges with 3 Sc, and corners with 6 Li. Through its 6 Br, Sc shares edges with 3 Cd, and corners with 6 Li.", "No moments survive from a start with parallel spins.", "The band gap is direct, at Γ."], "on_the_method": {"known_error": "On compounds with a large volume per atom in our tests, it missed measured formation enthalpies by 0.06 eV per atom and volumes by 1.7% on average. Its competing phases and elements may have used any of our builds. Put on one zero, their energies agreed within 0.13 meV per atom in nine of ten, but about one magnetic run in fifty ended in another state."}}, "run_times": {"relaxation_and_ground_state": ["The learned potential PET-MAD, first guess at the structure, which DFT may not use (18 atoms): 13 s on 4 vCPUs (AMD EPYC).", "r²SCAN+rVV10 single point (18 atoms, 32 k-points, spin-polarised): 28 s on 4 vCPUs (Intel Xeon).", "r²SCAN+rVV10 single point (18 atoms, 108 k-points): 8 s on 16 vCPUs (Intel Xeon).", "r²SCAN+rVV10 relaxation (18 atoms, 32 k-points, 5 steps): 12 s on 16 vCPUs (Intel Xeon).", "r²SCAN+rVV10 single point with band energies (18 atoms, 32 k-points, bands at 24 k-points): 8 s on 16 vCPUs (Intel Xeon).", "r²SCAN+rVV10 single point with band energies (18 atoms, 32 k-points, bands at 3 k-points): 15 s on 4 vCPUs (Intel Xeon).", "Together these used 11 vCPU-minutes."]}}